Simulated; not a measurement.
{"formula": "BiCrSbO6", "space_group": "P4_2nm", "property": "magnetic ordering temperature, exchange couplings and magnons", "method": {"name": "r²SCAN+U (U = 1 eV on Cr) fit to collinear orders' energies, with a classical Monte Carlo", "program": "The DFT code and UppASD 6.0.2", "known_error": "On oxides and fluorides with a U it was mostly too low, and came within a quarter of the measured ordering temperature for 7 of 9 in our first test but only 1 of 11 in a second, where it gave 0.1 to 2 times the measured one, and it was far too high for a ferromagnetic iodide."}, "notes": ["These values belong to the calculated collinear order, which may well not be the real one, and another order would have others.", "The couplings are from the energies of collinear orders, with the relaxed crystal held. 12 runs were made, in cells of up to 36 atoms. The k-meshes have 50 to 100 points.", "The Curie–Weiss temperature is much rougher than an ordering temperature, and can have the wrong sign where couplings compete.", "With the same couplings, quantum spins S would have mean-field and Curie–Weiss temperatures (S + 1)/S times as large as these classical ones.", "With a U the couplings and magnons may still be too strong. Classical spins order too low, which can hide that in the temperature.", "The values leave out spin–orbit coupling.", "The remaining notes are on the crystal's structure and ground state.", "A non-collinear magnetic order, of which none was calculated, may be lower.", "In our tests on oxides, the gap in r²SCAN with a U missed measured ones by 0.5 eV on average, and was about as often too wide as too narrow.", "r²SCAN+U can choose the wrong magnetic order, or give one to a crystal that really has none."], "caution": "Some of these results are doubtful; see the notes after them.", "values": {"neel_temperature_K": null}, "structure": {"cell": {"a": 4.777, "c": 9.63}, "sites": [["Bi", "2a", 0, 0, 0], ["Cr", "2a", 0, 0, 0.3305], ["Sb", "2a", 0, 0, 0.6674], ["O", "4c", 0.1752, 0.1752, 0.5001], ["O", "4c", 0.2032, 0.2032, 0.8174], ["O", "4c", 0.2028, 0.2028, 0.1816]], "relaxed_in": "r²SCAN+U (U = 1 eV on Cr)", "starting_structure": "a calculated one from the Alexandria database"}, "ground_state": {"method": "r²SCAN+U", "program": "dft", "energy_above_hull_meV_per_atom": 121, "magnetic_order": "antiferromagnetic"}, "notes_on_the_results": {"notes": ["The fit is too poor for any of the figures below to be given as a value. Such a misfit comes from couplings of more than two spins, from orbitals that are filled differently in different orders, or from longer couplings than could be fitted.", "They are fitted to E = −Σ J e·e over pairs of unit vectors, so a positive J favours parallel spins. There are 4 couplings, out to 6.8 Å, which take in those of longer bonds. Of the couplings, 1 is too small to tell from none, and taken as none. The fit has no separate term for one bond within that reach, at 6.76 Å, so its coupling is either missing or taken in by others. The fit misses the energies by 4.4 meV per spin, where those energies span 61 meV per spin. The spins are Cr 2.3 μB, by the orders' net moments.", "The chief couplings in meV, each with the first atom's number of such neighbours and how their spins lie: Cr–Cr +7.4 (4 at 5.88 Å, half opposed), +6.0 (4 at 5.88 Å, half opposed), −16.7 (2 at 6.76 Å, opposed).", "All of one atom's couplings add up to: Cr +33.4 meV. In such a sum each counts as positive where it favours this order. In the model, parallel spins lie 6.7 meV per spin above this order, with the structure held.", "Cooled in UppASD, the model ends in a spiral or canted state, 5.3 meV per spin below this order. That gain is 24.1% of the cooled state's energy. In that state the Cr–Cr pairs at 5.88 Å that are opposed in this order have a mean cosine of +0.40, and the Cr–Cr pairs at 5.88 Å that are parallel in this order have a mean cosine of +0.40. The gain is under twice what the fit misses its own energies by, so it doesn't show which state is really lower.", "In a classical Monte Carlo (UppASD) the cooled state orders at 56 K, against 170 K in mean field. That state isn't the collinear order that was calculated. The Curie–Weiss temperature is +77 K for these classical spins.", "The remaining notes are on the crystal's structure and ground state.", "The ground state's band edges weren't searched for again with spin–orbit coupling, so its gap with that may be too wide."]}, "run_times": {"this_property": ["r²SCAN+U single point, 10 runs (36 atoms, spin-polarised): from 22 s (75 k-points) to 56 s (54 k-points) on 16 vCPUs (AMD EPYC), summing to 5.2 min.", "r²SCAN+U single point, 2 runs (18 atoms, 100 k-points, spin-polarised): 35 to 46 s each on 4 vCPUs (AMD EPYC).", "UppASD, classical Heisenberg Monte Carlo temperature scan with the model's ground state (4 spins and 20 couplings per cell, supercells of some thousands of spins): 25 s on 16 vCPUs (AMD EPYC).", "Together these used 95 vCPU-minutes."]}}